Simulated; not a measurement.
{"formula": "BaSbS2F", "space_group": "P-1", "property": "spin–orbit splittings at the band edges", "method": {"name": "r²SCAN with spin–orbit coupling", "program": "dft", "known_error": "In our tests on 11 semiconductors with no atom heavier than tellurium, r²SCAN's split-off energies were typically 5% under the measured ones (in Carrier and Wei, arXiv:cond-mat/0403409), while its gaps are usually too narrow, and its spin splittings have had only one test against measurement (Sakano et al., arXiv:1205.3005)."}, "notes": ["The bands, and so the gap, were made self-consistent with spin–orbit coupling, with no atom moved.", "The crystal has an inversion, which with time reversal keeps every level twofold, so no band's spins are split.", "Coordinates of k are in the reciprocal axes of the conventional cell.", "The remaining notes are on the crystal's structure and ground state.", "The gap in r²SCAN+rVV10 is typically 20 to 30% too narrow, by our tests."], "values": {"r²SCAN_gap_without_the_coupling_eV": 1.95, "r²SCAN_gap_with_the_coupling_eV": 1.93, "valence_top_at": "near k = (0.21, 0.21, 0)", "conduction_bottom_at": "zone-boundary point k = (0, 0.5, 0)", "valence_spin_splitting_meV": 0, "valence_spin_splitting_coefficient_α_eV_Å": 0, "conduction_spin_splitting_meV": 0, "conduction_spin_splitting_coefficient_α_eV_Å": 0}, "structure": {"cell": {"a": 6.045, "b": 6.194, "c": 13.457, "alpha": 85.16, "beta": 85.74, "gamma": 89.75}, "sites": [["Ba", "2i", 0.2292, 0.4756, 0.114], ["Ba", "2i", 0.2707, 0.0167, 0.8872], ["Sb", "2i", 0.2359, 0.9694, 0.373], ["Sb", "2i", 0.2686, 0.6163, 0.6259], ["S", "2i", 0.1485, 0.361, 0.3804], ["S", "2i", 0.2156, 0.9569, 0.1981], ["S", "2i", 0.2841, 0.5282, 0.8001], ["S", "2i", 0.3454, 1.012, 0.628], ["F", "2i", -0.0001, 0.7504, 0.0013], ["F", "2i", 0.4999, 0.2532, 0.9983]], "relaxed_in": "r²SCAN+rVV10", "starting_structure": "a guess, made by putting other elements into another crystal's structure, and relaxing or resizing it with learned potentials"}, "ground_state": {"method": "r²SCAN+rVV10", "program": "dft", "energy_above_hull_meV_per_atom": 0, "magnetic_order": "none"}, "notes_on_the_results": {"notes": ["Without the coupling, neither edge is a threefold level that lies clear of the other bands, so no split-off energy is given."]}, "run_times": {"this_property": ["r²SCAN single point (20 atoms, 24 k-points): 20 s on 4 vCPUs (AMD EPYC).", "r²SCAN single point (20 atoms, 96 k-points): 13 s on 16 vCPUs (AMD EPYC).", "r²SCAN single point with band energies, 2 runs (20 atoms, 24 k-points): 16 s (bands at 37 k-points) and 20 s (bands at 69 k-points) on 16 vCPUs (AMD EPYC).", "r²SCAN+SOC single point with band energies (20 atoms, 24 k-points, with a search for the band edges over many further k-points): 36 s on 16 vCPUs (AMD EPYC).", "Together these used 24 vCPU-minutes."]}}